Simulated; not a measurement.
{"formula": "CuCr3O8", "space_group": "C2/m", "property": "lattice thermal conductivity", "of": {"temperature_K": 600}, "method": {"name": "the phonons' Boltzmann equation with three-phonon, four-phonon and isotope scattering but none by spins, and wave-like tunnelling between branches, on forces from r²SCAN+U", "program": "The DFT code, phono3py 4.13 and FourPhonon 1.3, with our own scripts for the force constants", "known_error": "In our test of r²SCAN near 300 K on 7 crystals with such strongly damped phonons, it was typically a factor of 1.4 from the measured value, and mostly too low. None of those was a metal or a magnet, or held hydrogen."}, "notes": ["The crystal is taken as perfectly ordered, and any mixing of its elements on one kind of site, as in a solid solution, would usually lower the conductivity, and greatly if their masses differ widely.", "The conductivity is a mean over directions, for the perfect lattice as it is at 0 K, whether or not that survives to this temperature.", "The force constants were fitted to the forces in 110 randomly displaced supercells, with Born charges found by perturbation theory with PBEsol+U, on the crystal as relaxed in that, with a U of 2.8 eV on Cr.", "The forces are those of the ferromagnetic state that was calculated, at 0 K. Heat that the spins carry is left out, and so is their scattering of phonons. That scattering would lower the lattice's part, above all where the spins are disordered. In our test at 300 K, MnF₂, MnO and MnTe, and NiO and Fe₂O₃ with a U, came out at 0.7 to 1.4 times their measured conductivities, but Cr₂O₃ at 3.4 times.", "The strongest bonds set the cubic forces' share, which says little of a loosely held atom.", "The carriers' medians are weighted by the heat that each mode carries, and that of the free path needn't be the product of the other two. These medians follow whichever modes still carry the heat, so more scattering can raise them.", "The carriers' speed along a direction is only its part that way, and the figures that name no direction are of the mean.", "Branches are counted from the lowest at each wavevector.", "The phonons' mesh has 630 wavevectors, and a listed mode's share of the heat is that of all its equivalent wavevectors together. The modes nearest Γ also stand for the longer waves that the mesh misses, so their shares, and those of the lowest frequencies, depend on the mesh. The four-phonon rates are sampled at random, so the lifetime and share of a mode that is scattered mostly that way can be far off.", "Tunnelling between branches is in the conductivity, and is left out of the shares of the heat and of the medians.", "An element's sites are numbered in the order in which the structure lists them.", "The heat capacity and the diffusivity too are the vibrations' alone.", "Wavevectors q are in the reciprocal axes of the conventional cell.", "The remaining notes are on the crystal's structure and ground state.", "r²SCAN binds monovalent Cu in oxides too weakly against divalent Cu and the metal, by about 0.1 eV for each Cu atom in our test against measurement. So it makes Cu₂O unstable against CuO and Cu, though the real one is stable.", "In our tests on oxides, the gap in r²SCAN with a U missed measured ones by 0.5 eV on average, and was about as often too wide as too narrow.", "r²SCAN+U can choose the wrong magnetic order, or give one to a crystal that really has none."], "caution": "Some of these results are doubtful; see the notes after them.", "structure": {"cell": {"a": 8.155, "b": 5.496, "c": 6.291, "beta": 92.81}, "sites": [["Cu", "2a", 0, 0, 0], ["Cr", "2c", 0, 0, 0.5], ["Cr", "4i", 0.3535, 0, 0.2625], ["O", "4i", 0.2377, 0, 0.0469], ["O", "4i", 0.2351, 0, 0.4656], ["O", "8j", 0.0294, 0.2446, 0.7308]], "relaxed_in": "r²SCAN+U (U = 1 eV on Cr)", "starting_structure": "a calculated one from the Alexandria database"}, "values": {"conductivity_W_per_m_K": 2.0, "conductivity_by_axis_W_per_m_K": {"a": 2.1, "b": 2.6, "c": 1.3}, "principal_conductivities_W_per_m_K": [1.2, 2.2, 2.6], "isotopically_pure_conductivity_W_per_m_K": 2.0, "conductivity_in_100_nm_grains_W_per_m_K": 1.9, "conductivity_by_axis_within_one_100_nm_grain_W_per_m_K": {"a": 1.9, "b": 2.4, "c": 1.2}, "frequency_below_which_heat_is_carried_in_100_nm_grains_cm-1": {"50%": 97, "90%": 360}, "percent_of_heat_by_the_lowest_three_branches_in_100_nm_grains": 55, "lattice_thermal_diffusivity_mm2_per_s": 0.63, "isochoric_heat_capacity_MJ_per_m3_K": 3.2, "heat_carriers": {"median_free_path_nm": 3.2, "median_speed_km_per_s": 2.9, "median_lifetime_ps": 1.1, "percent_of_heat_capacity_that_carries_half_the_heat": 1.6}, "heat_carriers_along_the_best_direction": {"median_speed_km_per_s": 2.4, "median_lifetime_ps": 0.83, "percent_of_heat_capacity_that_carries_half_the_heat": 1.7}, "heat_carriers_along_the_worst_direction": {"median_speed_km_per_s": 1.5, "median_lifetime_ps": 1.0, "percent_of_heat_capacity_that_carries_half_the_heat": 1.3}, "frequency_below_which_heat_is_carried_cm-1": {"50%": 82, "90%": 346}, "percent_of_heat_by_frequency_cm-1": {"0 to 100": 56, "100 to 200": 20, "200 to 300": 10, "300 to 400": 7, "400 to 500": 2, "500 to 600": 0, "600 to 700": 0, "700 to 800": 3, "over 800": 2}, "percent_of_heat_by_branch": {"1": 12, "2": 29, "3": 18, "4": 6, "5": 3, "6": 2, "7 to 36": 30}, "modes_that_carry_the_most_heat": [{"branch": 3, "at": "q = (1/5, 0, 0)", "equivalent_wavevectors": 2, "frequency_cm-1": 47, "speed_km_per_s": 5.7, "lifetime_ps": 9.6, "percent_of_heat": 4.3}, {"branch": 2, "at": "q = (0, 1/9, 0)", "equivalent_wavevectors": 2, "frequency_cm-1": 25, "speed_km_per_s": 3.7, "lifetime_ps": 26, "percent_of_heat": 3.7}, {"branch": 2, "at": "q = (1/5, 1/9, 0)", "equivalent_wavevectors": 4, "frequency_cm-1": 38, "speed_km_per_s": 3.4, "lifetime_ps": 11, "percent_of_heat": 2.7}, {"branch": 3, "at": "q = (0, 0, 1/7)", "equivalent_wavevectors": 2, "frequency_cm-1": 37, "speed_km_per_s": 5.5, "lifetime_ps": 6.0, "percent_of_heat": 2.2}, {"branch": 2, "at": "q = (0, 1/9, 1/7)", "equivalent_wavevectors": 4, "frequency_cm-1": 36, "speed_km_per_s": 3.6, "lifetime_ps": 7.7, "percent_of_heat": 2.0}, {"branch": 2, "at": "q = (1/5, 0, 0)", "equivalent_wavevectors": 2, "frequency_cm-1": 29, "speed_km_per_s": 3.5, "lifetime_ps": 10, "percent_of_heat": 1.8}, {"branch": 3, "at": "q = (1/5, 0, 1/7)", "equivalent_wavevectors": 2, "frequency_cm-1": 70, "speed_km_per_s": 5.8, "lifetime_ps": 4.5, "percent_of_heat": 1.6}, {"branch": 3, "at": "q = (0, 1/9, 0)", "equivalent_wavevectors": 2, "frequency_cm-1": 49, "speed_km_per_s": 6.8, "lifetime_ps": 2.9, "percent_of_heat": 1.4}], "heat_capacity_weighted_anharmonic_linewidth_percent_of_frequency": 6.0, "cubic_forces_at_classical_thermal_displacements_percent_of_harmonic": 23, "four_phonon_percent_of_heat_carrying_phonons_scattering": 28, "tunnelling_percent_of_conductivity": 29}, "ground_state": {"method": "r²SCAN+U", "program": "dft", "energy_above_hull_meV_per_atom": 41, "magnetic_order": "ferromagnetic"}, "notes_on_the_results": {"notes": ["The direction of the lowest principal value lies 20° from c.", "The conductivity would be 32% higher without four-phonon scattering, and 1% lower in the relaxation-time approximation.", "Our own correction for the longest sound waves, which phono3py's mesh samples poorly, gives 8% of the conductivity.", "The grains' walls are taken to scatter every phonon. The conductivity in grains includes 0.58 W/(m K) of tunnelling, which was calculated again with the walls' scattering added to the modes' widths. The values by axis within one grain include tunnelling.", "Tunnelling isn't calculated again for the mean values without four-phonon scattering and with one isotope of each element, but is held at 0.58 W/(m K).", "By the fitted force constants, the lowest optical mode at Γ is 100 cm⁻¹, moving the atoms mostly along b, with 80% of its kinetic energy on Cu and 12% on Cr; and the lowest mode of the waves that double the cell, at q = (0, 0, 1/2), is 53 cm⁻¹, moving the atoms mostly along b, with 55% of its kinetic energy on Cr (34% on Cr2 and 22% on Cr1) and 45% on O (30% on O3 and 13% on O2). A mode can be low because its atoms are heavy, so these shares needn't show which atom is held most loosely.", "At 600 K its phonons are strongly damped. Heat then also shifts their frequencies, which is left out, and can change the value by a third or more.", "A separate calculation of its harmonic spectrum, by frozen waves, found no imaginary mode at its own wavevectors."]}, "run_times": {"this_property": ["Drawing of randomly displaced supercells: 2 s on 4 vCPUs (AMD EPYC).", "r²SCAN+U single point, 122 runs (spin-polarised): from 35 s (36 atoms, 36 k-points) to 4.0 min (60 atoms, 80 k-points) on 16 vCPUs (AMD EPYC), summing to 2.6 h.", "PBEsol+U single point, 9 runs (12 atoms, spin-polarised): from 6 s to 22 s (both of those: 75 k-points) on 4 vCPUs (AMD EPYC), summing to 1.8 min.", "PBEsol+U single point (12 atoms, 360 k-points, spin-polarised): 14 s on 16 vCPUs (AMD EPYC).", "PBEsol+U search for the lowest filling of the orbitals, 2 runs (12 atoms, 18 k-points, spin-polarised, light settings): 4 to 45 s each on 4 vCPUs (AMD EPYC).", "PBEsol+U relaxation (12 atoms, 144 k-points, spin-polarised, 6 steps): 13 s on 16 vCPUs (AMD EPYC).", "PBEsol+U single point with band energies, 3 runs (12 atoms, 288 k-points, spin-polarised): from 10 s (bands at 41 k-points) to 21 s (bands at 271 k-points) on 16 vCPUs (AMD EPYC), summing to 42 s.", "PBEsol+U DFPT permittivity and Born charges with their ground state (12 atoms, 288 k-points, further k-points of its own for the field's response, spin-polarised): 67 s on 16 vCPUs (AMD EPYC).", "phono3py and FourPhonon, phonon Boltzmann transport with three-phonon scattering and randomly sampled four-phonon processes, after a fit of force constants to given forces (12 atoms, 630 three-phonon q-points): 5.7 min on 16 vCPUs (AMD EPYC).", "Together these used 44 vCPU-hours."]}}